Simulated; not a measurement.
{"formula": "NdPmO2S", "space_group": "P3m1", "property": "band gap", "method": {"name": "HSE06, without phonons or spin–orbit coupling", "program": "our DFT code", "known_error": "In our tests on six semiconductors with 4f electrons in the core, HSE06's gap was narrower than the measured one, mostly an edge of absorption, by 0.35 eV on average and by up to 0.6."}, "notes": ["Real 4f levels can lie within the gap, and absorb light below it.", "The remaining notes are on the crystal's structure and ground state.", "Nd and Pm are calculated as trivalent, with their 4f electrons held in the core, so those moments and levels are left out. Their PAW files are pslibrary's, regenerated with an added f projector that was set by agreement with VASP."], "values": {"band_gap_eV": 3.95, "gap_type": "indirect", "valence_top_at": "A", "conduction_bottom_at": "K", "least_direct_gap_eV": 4.48, "least_direct_gap_at": "Γ"}, "structure": {"cell": {"a": 3.953, "c": 6.809}, "sites": [["Nd", "1a", 0, 0, 0], ["Pm", "1b", "1/3", "2/3", 0.438], ["O", "1a", 0, 0, 0.3499], ["O", "1b", "1/3", "2/3", 0.0921], ["S", "1c", "2/3", "1/3", 0.7176]], "relaxed_in": "r²SCAN", "starting_structure": "a calculated one from the Open Quantum Materials Database"}, "ground_state": {"method": "r²SCAN", "program": "our DFT code", "energy_above_hull_meV_per_atom": 1, "band_gap_eV": 3.22, "magnetic_order_without_4f_moments": "none"}, "run_times": {"this_property": ["Our DFT code, HSE06 single point with band energies (5 atoms, 75 k-points, bands at 3 k-points): 28 s on 16 vCPUs (Intel Xeon)."]}}